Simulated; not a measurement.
{"formula": "AgInSnS4", "space_group": "Imma", "property": "elastic stiffness", "method": {"name": "r²SCAN, from the stresses under strains of about 1% with the atoms relaxed, at 0 K", "program": "dft", "known_error": "In our tests of r²SCAN on semiconductors and insulators without moments, the bulk modulus was typically 6% from the measured one (167 crystals), and the shear modulus 4%, mostly too high (57)."}, "notes": ["The constants are the independent ones, in Voigt's notation, with x along a and y in the plane of a and b.", "The first three moduli are a polycrystal's, as Hill's means of Reuss's and Voigt's bounds, and they give the sound speeds and the Debye temperature. The hydrostatic bulk modulus is a single crystal's, in the limit of zero pressure. The minimum conductivity is Cahill's estimate of what vibrations alone would carry in the same solid fully disordered, at high temperature, and isn't the crystal's.", "An elastically stable crystal can still have unstable vibrations.", "The values leave out spin–orbit coupling.", "The remaining notes are on the crystal's structure and ground state.", "r²SCAN puts Cu's and Ag's filled d levels too high, so such a compound's gap is typically 0.6 to 1.1 eV too narrow, and can close."], "values": {"bulk_modulus_GPa": 70.5, "shear_modulus_GPa": 23.9, "young_modulus_GPa": 64.5, "poisson_ratio": 0.35, "elastically_stable": true, "elastic_constants_GPa": {"C11": 115, "C12": 38.5, "C13": 61.6, "C22": 107, "C23": 62.3, "C33": 87.5, "C44": 34.7, "C55": 38.1, "C66": 12.8}, "density_g_per_cm3": 4.92, "hydrostatic_bulk_modulus_GPa": 70.5, "bulk_modulus_bounds_GPa": [70.5, 70.5], "shear_modulus_bounds_GPa": [20.9, 27.0], "universal_anisotropy_index": 1.4, "bulk_over_shear_modulus": 2.94, "young_moduli_along_x_y_z_GPa": [71.4, 62.6, 36.2], "linear_compressibilities_along_x_y_z_per_TPa": [4.49, 4.95, 4.74], "longitudinal_sound_speed_km_per_s": 4.56, "transverse_sound_speed_km_per_s": 2.21, "mean_sound_speed_km_per_s": 2.48, "debye_temperature_K": 261, "minimum_lattice_thermal_conductivity_W_per_m_K": 0.62}, "measured": ["Measured on AgInSnS4 (cubic, Fd-3m): density 4.91 g/cm³."], "structure": {"cell": {"a": 7.65, "b": 7.657, "c": 10.825}, "sites": [["Ag", "4e", 0, 0.25, 0.6177], ["In", "4a", 0, 0, 0], ["Sn", "4c", 0.25, 0.25, 0.25], ["S", "8h", 0, 0.0186, 0.2457], ["S", "8i", 0.2324, 0.25, 0.014]], "relaxed_in": "r²SCAN", "starting_structure": "a calculated one from the Materials Project"}, "ground_state": {"method": "r²SCAN", "program": "dft", "energy_above_hull_meV_per_atom": 0, "magnetic_order": "none"}, "run_times": {"this_property": ["r²SCAN relaxation in a fixed cell for the elastic constants, 7 runs (14 atoms, 192 k-points): from 16 s (3 steps) to 97 s (4 steps) on 16 vCPUs (AMD EPYC), summing to 5.7 min.", "r²SCAN single point for the elastic constants (14 atoms, 192 k-points): 20 s on 4 vCPUs (AMD EPYC).", "Together these used 92 vCPU-minutes."]}}